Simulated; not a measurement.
{"formula": "Ca3Ag8In", "space_group": "R3m", "property": "plasma frequency and Fermi velocity", "method": {"name": "r²SCAN", "program": "The DFT code and BoltzTraP2 26.3.1", "known_error": "In our tests on 28 metals, its plasma frequencies missed the measured ones by 13% in the median and were mostly too high, most of all in the magnets Fe and FeSn, at 1.7 and 2.6 times the measured."}, "notes": ["BoltzTraP2 interpolated the bands from 266 irreducible k-points. The sums over the Fermi surface are at 300 K, without spin–orbit coupling. The plasma frequency is Drude's, unscreened. All electrons are taken to have one mean free path λ, which isn't calculated. Correlations that make electrons heavier are left out."], "values": {"plasma_frequency_eV": 3.74, "rms_fermi_velocity_1e5_m_per_s": 5.35, "resistivity_times_mean_free_path_1e-16_ohm_m2": 21.6, "lowest_plasma_frequency_eV": 3.47, "highest_plasma_frequency_eV": 4.23, "resistivity_times_mean_free_path_along_best_axis_1e-16_ohm_m2": 18.9, "resistivity_times_mean_free_path_along_worst_axis_1e-16_ohm_m2": 23.3}, "structure": {"cell": {"a": 5.622, "c": 27.959}, "sites": [["Ca", "3a", 0, 0, 0], ["Ca", "3a", 0, 0, 0.1294], ["Ca", "3a", 0, 0, 0.5152], ["Ag", "3a", 0, 0, 0.3189], ["Ag", "3a", 0, 0, 0.8191], ["Ag", "9b", 0.1664, 0.8336, 0.4024], ["Ag", "9b", 0.1678, 0.8322, 0.9021], ["In", "3a", 0, 0, 0.6353]], "relaxed_in": "r²SCAN", "starting_structure": "a calculated one from the Alexandria database"}, "ground_state": {"method": "r²SCAN", "program": "dft", "energy_above_hull_meV_per_atom": 38, "magnetic_order": "none"}, "notes_on_the_results": {"notes": ["The plasma frequency is 3.47 eV in the ab plane and 4.23 along c, with a root mean square of 3.74. On their own k-mesh, these sums have 0.40 states per eV and atom at the Fermi level.", "The resistivity times λ is 23.3 × 10⁻¹⁶ Ω m² in the ab plane and 18.9 along c, with a harmonic mean of 21.6."]}, "run_times": {"this_property": ["r²SCAN single point with band energies (12 atoms, 196 k-points, bands at 42 k-points): 70 s on 4 vCPUs (Intel Xeon).", "r²SCAN single point with band energies, 4 runs (12 atoms, 196 k-points): from 32 s (bands at 320 k-points) to 54 s (bands at 98 k-points) on 16 vCPUs, summing to 2.6 min.", "BoltzTraP2, band interpolation and Boltzmann transport, 3 runs (12 atoms, 7 bands): from 4 s (42 irreducible k-points) to 5 s (266 irreducible k-points) on 4 vCPUs (Intel Xeon), summing to 14 s.", "Together these used 47 vCPU-minutes."]}}